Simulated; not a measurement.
{"series": "Planar faults in zinc-blende SiC", "what_changes": "the fault or slip", "about": "These values are gathered from the members' own records, and the series may have further members that aren't given here. A pair of members is compared in the methods that have both. The methods disagree on it if two put it in opposite orders, each by more than any stated margin, and it's otherwise too close to tell if one is within that margin. Signs are counted likewise. A percentage is null where the mean size is within the margin. Agreement between methods doesn't show that they're right.", "quantities": [{"quantity": "the fault's energy, in mJ/m²", "methods_and_checks": [{"for": ["antiphase boundary on (1 1 0)", "antiphase boundary on (1 1 2)", "shifted antiphase boundary on (1 1 0)"], "about": "r²SCAN relaxed a member in the DFT code, with plane waves and PAW, and any other functional is a single point on that structure, scaled to its own volume but for HSE06 and TASK. Boundaries of this sort haven't been checked against measurements."}, {"for": ["coherent twin boundary on (1 1 1)", "extrinsic stacking fault on (1 1 1)", "inclusion of four hexagonally stacked layers on (1 1 1)", "intrinsic stacking fault on (1 1 1)", "twin lamella three spacings thick on (1 1 1)"], "about": "r²SCAN relaxed a member in the DFT code, with plane waves and PAW, and any other functional is a single point on that structure, scaled to its own volume but for HSE06 and TASK. Against measured intrinsic, I2 and single Shockley faults in 20 semiconductors, the median error was 10% (6 mJ/m²) in r²SCAN, 11% in HSE06, 18% in PBEsol and 29% in LDA. r²SCAN missed by a factor of 1.7 to 4.6 in ZnO, where it was low, and in GaN, InN, BeO, ZnS and ZnSe, where it was high. Other stackings' energies weren't checked."}], "members": [{"member": "antiphase boundary on (1 1 0)", "r2SCAN": 2264.0, "HSE06": 2180.0, "PBEsol": 2008.0, "LDA": 2073.0}, {"member": "antiphase boundary on (1 1 2)", "note": "The two unlike boundaries charge each other, so that in r²SCAN an electron's potential energy changes by about 0.4 eV from one to the other. So the energy depends on their spacing, and no band edges are given, as the cell's aren't a lone boundary's.", "r2SCAN": 2773.0, "HSE06": 2731.0, "PBEsol": 2460.0, "LDA": 2544.0}, {"member": "coherent twin boundary on (1 1 1)", "r2SCAN": -2.2, "HSE06": -6.4, "PBEsol": -14.0, "LDA": -13.2}, {"member": "extrinsic stacking fault on (1 1 1)", "r2SCAN": -1.0, "HSE06": -9.9, "PBEsol": -23.4, "LDA": -21.9}, {"member": "inclusion of four hexagonally stacked layers on (1 1 1)", "r2SCAN": 52.7, "HSE06": 32.6, "PBEsol": 18.7, "LDA": 22.8}, {"member": "intrinsic stacking fault on (1 1 1)", "r2SCAN": 17.1, "HSE06": 7.5, "PBEsol": -1.9, "LDA": 0.0}, {"member": "shifted antiphase boundary on (1 1 0)", "r2SCAN": 1680.0, "HSE06": 1685.0, "PBEsol": 1644.0, "LDA": 1712.0}, {"member": "twin lamella three spacings thick on (1 1 1)", "r2SCAN": -3.8, "HSE06": -12.4, "PBEsol": -27.2, "LDA": -25.6}], "agreement": {"margin": 2.0, "all methods": {"on_each_member's_sign": {"agree": 6, "disagree": 0, "too_close_to_tell": 2}, "on_each_pair's_order": {"agree": 26, "disagree": 0, "too_close_to_tell": 2}}, "HSE06 against r2SCAN": {"on_each_member's_sign": {"agree": 7, "disagree": 0, "too_close_to_tell": 1}, "on_each_pair's_order": {"agree": 26, "disagree": 0, "too_close_to_tell": 2}, "mean_difference": -21.6, "mean_absolute_difference_as_percent_of_the_mean_size": 2.7, "mean_absolute_difference_in_changes_between_members_as_percent_of_their_mean_size": 2.4}, "PBEsol against r2SCAN": {"on_each_member's_sign": {"agree": 6, "disagree": 0, "too_close_to_tell": 2}, "on_each_pair's_order": {"agree": 26, "disagree": 0, "too_close_to_tell": 2}, "mean_difference": -89.5, "mean_absolute_difference_as_percent_of_the_mean_size": 10.5, "mean_absolute_difference_in_changes_between_members_as_percent_of_their_mean_size": 9.3}, "LDA against r2SCAN": {"on_each_member's_sign": {"agree": 6, "disagree": 0, "too_close_to_tell": 2}, "on_each_pair's_order": {"agree": 26, "disagree": 0, "too_close_to_tell": 2}, "mean_difference": -61.1, "mean_absolute_difference_as_percent_of_the_mean_size": 8.1, "mean_absolute_difference_in_changes_between_members_as_percent_of_their_mean_size": 7.7}}}, {"quantity": "the narrowing of the gap in the repeated cell, in eV", "methods_and_checks": ["Repeating the fault confines an edge that it doesn't bind, which lessens a narrowing or makes it negative. A lone fault has no such part. r²SCAN relaxed a member in the DFT code, with plane waves and PAW, and any other functional is a single point on that structure, scaled to its own volume but for HSE06 and TASK. Against 12 measured falls of an exciton's energy at stacking faults, HSE06's narrowing had a median error of 23% (0.03 eV). It was within 15% for six of seven faults in 4H-SiC and 78% too large for the (4,1) fault, and 31 to 52% too small in GaN, ZnO and GaAs. Other boundaries' levels weren't checked. Cells half as long again moved five narrowings by 0.02 eV (14%) on average, and more than doubled 3C-SiC's, which is polar."], "members": [{"member": "antiphase boundary on (1 1 0)", "HSE06": 0.84, "r2SCAN": 0.839, "TASK": 0.968}, {"member": "coherent twin boundary on (1 1 1)", "HSE06": -0.05, "r2SCAN": -0.05, "TASK": -0.051}, {"member": "extrinsic stacking fault on (1 1 1)", "HSE06": 0.015, "r2SCAN": 0.013, "TASK": 0.021}, {"member": "inclusion of four hexagonally stacked layers on (1 1 1)", "HSE06": 0.148, "r2SCAN": 0.143, "TASK": 0.168}, {"member": "intrinsic stacking fault on (1 1 1)", "HSE06": 0.036, "r2SCAN": 0.034, "TASK": 0.043}, {"member": "shifted antiphase boundary on (1 1 0)", "HSE06": 0.069, "r2SCAN": 0.073, "TASK": 0.077}, {"member": "twin lamella three spacings thick on (1 1 1)", "HSE06": 0.016, "r2SCAN": 0.014, "TASK": 0.022}], "agreement": {"margin": 0.01, "all methods": {"on_each_member's_sign": {"agree": 7, "disagree": 0}, "on_each_pair's_order": {"agree": 20, "disagree": 0, "too_close_to_tell": 1}}, "r2SCAN against HSE06": {"on_each_member's_sign": {"agree": 7, "disagree": 0}, "on_each_pair's_order": {"agree": 20, "disagree": 0, "too_close_to_tell": 1}, "mean_difference": -0.00114, "mean_absolute_difference_as_percent_of_the_mean_size": 1.4, "mean_absolute_difference_in_changes_between_members_as_percent_of_their_mean_size": 1.1}, "TASK against HSE06": {"on_each_member's_sign": {"agree": 7, "disagree": 0}, "on_each_pair's_order": {"agree": 20, "disagree": 0, "too_close_to_tell": 1}, "mean_difference": 0.0249, "mean_absolute_difference_as_percent_of_the_mean_size": 15.0, "mean_absolute_difference_in_changes_between_members_as_percent_of_their_mean_size": 14.0}}}]}